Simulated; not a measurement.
{"formula": "Na2LiLaI6", "space_group": "R3", "property": "relaxed structure and formation energy", "method": {"name": "r²SCAN+rVV10", "program": "our DFT code"}, "notes": ["A learned potential took the relaxation's first steps, and DFT finished it. No distortion of lower symmetry was looked for, except any that an order of spins or orbitals brings, so the crystal may be unstable against one.", "The values with spin–orbit coupling rest on a further run, with no atom moved. All the others leave it out. In our tests on six compounds, our DFT code and VASP differed by 0.01 eV per atom on average in the coupling's effect on the formation energy.", "The hull is built from a list of measured and predicted phases of these elements, in the same method. Most of those were relaxed by a learned potential and then loosely by DFT, which in a few left the potential's cell as it was.", "A label such as Na1 counts that element's sites, in the structure's order.", "The formation energy is relative to bcc Na, bcc Li, double hcp La and solid I₂.", "Our list of phases has no other structure of this formula, so none was compared.", "The gap of a halide in r²SCAN+rVV10 is typically 25 to 35% too narrow, by our tests.", "With spin–orbit coupling a gap in r²SCAN+rVV10 is usually too narrow, so it needn't be nearer the real one than the gap without."], "structure": {"cell": {"a": 7.806, "c": 21.45}, "sites": [["Na", "3a", 0, 0, 0], ["Na", "3a", 0, 0, 0.4984], ["Li", "3a", 0, 0, 0.1907], ["La", "3a", 0, 0, 0.6862], ["I", "9b", 0.0199, 0.6838, 0.2616], ["I", "9b", 0.0308, 0.3521, 0.7664]], "relaxed_in": "r²SCAN+rVV10", "before_relaxation": {"source": "a calculated one from the Alexandria database", "space_group": "R3", "cell": {"a": 7.976, "c": 21.655}, "sites": [["Na", "3a", 0, 0, 0], ["Na", "3a", 0, 0, 0.4976], ["Li", "3a", 0, 0, 0.1941], ["La", "3a", 0, 0, 0.6889], ["I", "9b", 0.0289, 0.6894, 0.2647], ["I", "9b", 0.0374, 0.3504, 0.7686]]}}, "values": {"formation_energy_eV_per_atom": -1.525, "energy_above_hull_meV_per_atom": 46, "cohesive_energy_eV_per_atom": 3.21, "band_gap_eV": 3.55, "gap_is_direct": false, "least_direct_gap_eV": 3.56, "density_g_per_cm3": 4.19, "volume_Å3_per_atom": 37.73, "magnetic_order": "none", "formation_energy_with_spin_orbit_eV_per_atom": -1.509, "band_gap_with_spin_orbit_eV": 3.18, "least_direct_gap_with_spin_orbit_eV": 3.18, "dimensions_of_bonding": 3, "is_polar": true, "nearest_neighbours_Å": {"Li–I": 2.97, "Na–I": 3.11, "La–I": 3.15}, "neighbours": {"Na1": "6 I (3 at 3.15 and 3 at 3.22 Å) [NaI₆ octahedron, angles 81 to 98°]", "Na2": "6 I (3 at 3.11 and 3 at 3.26 Å) [NaI₆ octahedron, angles 84 to 101°]", "Li": "6 I (3 at 2.97 and 3 at 3.10 Å) [LiI₆ octahedron, angles 85 to 96°]", "La": "6 I (3 at 3.15 and 3 at 3.19 Å) [LaI₆ octahedron, angles 86 to 93°]", "I1": "1 Li at 2.97 Å, 2 Na at 3.15 and 3.26 Å and 1 La at 3.19 Å", "I2": "1 Li at 3.10 Å, 2 Na at 3.11 and 3.22 Å and 1 La at 3.15 Å"}, "lowest_mixture_of_other_formulas": [{"formula": "LaI3", "space_group": "Cmcm", "share_of_atoms": 0.4, "formation_energy_eV_per_atom": -1.773, "structure_is_from": "the Materials Project"}, {"formula": "NaI", "space_group": "Fm-3m", "share_of_atoms": 0.4, "formation_energy_eV_per_atom": -1.472, "structure_is_from": "the Materials Project"}, {"formula": "LiI", "space_group": "Fm-3m", "share_of_atoms": 0.2, "formation_energy_eV_per_atom": -1.365, "structure_is_from": "the Materials Project"}], "energy_above_that_mixture_meV_per_atom": 46}, "notes_on_the_results": {"notes": ["Through its 6 I, Na1 shares a face with 1 Li, edges with 3 La, and corners with 6 Na (Na–I–Na 129 to 130°) and 3 Li. Through its 6 I, Na2 shares a face with 1 La, edges with 3 Li, and corners with 6 Na (Na–I–Na 129 to 130°) and 3 La. Through its 6 I, Li shares a face with 1 Na, edges with 3 Na, and corners with 3 Na and 6 La. Through its 6 I, La shares a face with 1 Na, edges with 3 Na, and corners with 3 Na and 6 Li.", "No moments survive from a start with parallel spins.", "The band gap is indirect, from Γ to the zone-boundary point k = (0.5, 0, 0.5). The least direct gap lies at Γ. Here k is in the reciprocal axes of the conventional cell."], "on_the_method": {"known_error": "On compounds with a large volume per atom in our tests, it missed measured formation enthalpies by 0.06 eV per atom and volumes by 1.7% on average. Its competing phases and elements may have used any of our builds. Put on one zero, their energies agreed within 0.13 meV per atom in nine of ten, but about one magnetic run in fifty ended in another state."}}, "run_times": {"relaxation_and_ground_state": ["The learned potential PET-MAD, first guess at the structure, which DFT may not use (10 atoms): 9 s on 4 vCPUs (Intel Xeon).", "Our DFT code, r²SCAN+rVV10 single point, 2 runs (10 atoms): 11 s (16 k-points) and 27 s (3×3×3 k-mesh, spin-polarised) on 4 vCPUs (Intel Xeon).", "Our DFT code, r²SCAN+rVV10 relaxation (10 atoms, 3×3×3 k-mesh, 7 steps): 31 s on 4 vCPUs (Intel Xeon).", "Our DFT code, r²SCAN+rVV10 relaxation (10 atoms, 100 k-points, 2 steps): 16 s on 16 vCPUs (Intel Xeon).", "Our DFT code, r²SCAN+rVV10 single point with band energies (10 atoms, 3×3×3 k-mesh, bands at 53 k-points): 16 s on 16 vCPUs (Intel Xeon).", "Our DFT code, r²SCAN+rVV10 single point with band energies (10 atoms, 3×3×3 k-mesh, bands at 25 k-points): 21 s on 4 vCPUs (Intel Xeon).", "Our DFT code, r²SCAN+rVV10+SOC single point with band energies, 2 runs (10 atoms, 16 k-points): 11 s (bands at 9 k-points) and 21 s (with a search for the band edges over many further k-points) on 16 vCPUs (Intel Xeon).", "Together these used 24 vCPU-minutes."]}}